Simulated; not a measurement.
{"fragment": "ZrI", "formula": "ZrI", "face": "ZrSi₂(021)", "about": "Part of a network of reactions for the thermal atomic layer deposition of ZrSi2 on itself. The slab was cut from the crystal at rev-vdW-DF2's lattice (a = 3.698, b = 14.789, c = 3.674 Å), and is 8.9 Å thick, with its lowest 56% of atoms held and Si outermost. In rev-vdW-DF2 it had the lowest surface energy, by only 2.8%, of 36 endings of 9 low-index faces that aren't polar, each in its smallest cell, at chemical potentials midway between those of the film's equilibria with its two neighbouring solids. In rev-vdW-DF2's tests of this slab with Cl, CO and an adatom, a finer k-mesh than the energies' moved an energy of adsorption by up to 0.02 eV (1.3%), a wider cell (where the site was the same) by 0.03 eV (2.3%), and more held layers by 0.10 eV (7.1%), where the percentages are of those energies' mean size. By rev-vdW-DF2's static energies this ending would take up more Si even at the film's Si-poor limit, so a lone fragment here binds to a face that would probably be partly covered.", "method": "Plane-wave PAW DFT. rev-vdW-DF2 made the structures and vibrations, from starts that learned potentials proposed, and r²SCAN+rVV10, optB88-vdW and RPBE are single points on those structures. optB88-vdW is close kin to rev-vdW-DF2, so their agreement shows little, and RPBE has no dispersion, so it binds large fragments too weakly. A star marks what is adsorbed. Each fragment is alone in its cell on a clean face, where a film that grows is crowded and rough. Energies are electronic, with no zero-point energy unless they say so. The slab is Zr18Si36, with its lowest 30 atoms held, in a cell of 0.92 nm² by 25 Å, with a dipole correction. Its k-mesh is 2×2 shifted for structures and 3×3 for energies, which are extrapolated from a Gaussian smearing of 0.2 eV. Each energy had a search for lower electronic states. rev-vdW-DF2's also tested for a magnet, and the other methods have spin only where it found one. Free molecules and solids were relaxed in rev-vdW-DF2 too, in cells and meshes of their own, and each method has one cutoff for them and the slab. Atoms count as bonded within 1.22 times the sum of their covalent radii plus 0.1 Å, and hollows of different stacking aren't told apart. Wavenumbers are with the slab held still, so by the reduced mass the stretch of a bond to one of its atoms is too low, by up to about half where that atom is much the lighter.", "search": "The learned potential PET-MAD relaxed 40 starts, which were made by docking it at random sites. It then tried 16 changes to the lowest. Another learned potential relaxed 48 more starts. DFT relaxed 3 of the proposed structures.", "known_errors": ["Against 9 binding energies of H, O and small molecules on Ru, Rh and Ir, derived from measurements, the mean absolute error was 0.33 eV (29% of the mean size) in rev-vdW-DF2, 0.49 (43%) in r²SCAN+rVV10, 0.33 (29%) in optB88-vdW and 0.29 (25%) in RPBE. In rev-vdW-DF2, all of them were too strong. RPBE's error is mostly that of NH₃ and two alkanes, which it binds too weakly or not at all. In rev-vdW-DF2, 7 differences between them of over 0.2 eV (0.61 on average) were 25% off, and 100% had the right sign. So rev-vdW-DF2 missed our pass mark (0.2 eV and 25%, with differences under 50% off and 85% right in sign). Trends between faces are barely tested. No measured case had a halogen, a precursor or a large ligand, or was on Mo or a compound.", "In all 26 whole reactions that were checked against tabulated enthalpies (of metal halides, carbonyls and RuO₄), all four methods put the way from the gaseous precursor to the film too far uphill, by a mean 1.6 to 1.9 eV a molecule (47% to 57% of the mean size). Their spread doesn't show this error, and how it's shared among the steps is unknown.", "A random 75 early fragments were searched again, about three times as hard and from another seed. In rev-vdW-DF2 that found a state over 0.1 eV lower (3% of a mean formation energy) in 6 of them, by at most 0.8 eV. The larger ones among them had had about 50 to 65 starts on PET-MAD, where later ones have 112."], "formation_energy_eV": {"reaction": "Zr(solid) + HI(g) → ZrI* + 0.5 H2(g)", "rev-vdW-DF2": -2.74, "r²SCAN+rVV10": -2.99, "optB88-vdW": -2.78, "RPBE": -2.5, "range": "0.49 eV, 18% of their mean size (0.25 eV without RPBE)", "signs": "agree"}, "in_rev-vdW-DF2": {"bonded": "Zr to 4 Si and 2 Zr", "bonds_to_the_slab_Å": {"Zr1–Si(s)": [2.64, 2.64, 2.83, 3.12], "Zr1–Zr(s)": [3.1, 3.1]}, "own_bonds_Å": {"Zr1–I2": 2.74}, "bader_charge_e": 0.76, "bader_charges_e": {"Zr1": 1.29, "I2": -0.53}, "work_function_eV": {"clean": 4.95, "with_it": 5.2}, "d_band_centre_of_the_bonded_atoms_when_clean_eV": 1.31, "largest_move_of_a_slab_atom_Å": 0.17, "wavenumbers_cm-1": "15 15 90 127 172 240", "poses_and_their_eV_above_it_on_the_structures_mesh": [["Zr to 4 Si and 2 Zr", 0.0], ["Zr to 3 Si and 3 Zr; I to 1 Zr", 0.14]], "structure_Å": "Zr1 0.00 0.00 0.79; I2 -0.78 0.53 3.36; Si(s) 0.44 -0.29 -1.99; Zr(s) -0.09 2.40 -1.16; Zr(s) -2.26 -0.82 -1.16; Si(s) 0.04 -2.37 -0.37; Si(s) 2.21 0.86 -0.37; Si(s) -2.51 1.69 0.04"}, "run_times": ["a search for a fragment's poses with the learned potential PET-MAD (56 atoms): 121 s on 16 vCPUs (AMD EPYC).", "relaxations with a learned potential, and not DFT (56 atoms): 7 s on one shared H100.", "rev-vdW-DF2 relaxation of a slab, 4 runs (54 to 56 atoms): 18 to 72 s each on 16 vCPUs (AMD EPYC).", "rev-vdW-DF2 single point on a slab, with a search for lower electronic states, 3 runs (54 to 56 atoms): 11 to 247 s each on 16 vCPUs (AMD EPYC, Intel Xeon).", "r²SCAN+rVV10 single point on a slab, with a search for lower electronic states, 2 runs (54 to 56 atoms): 105 to 126 s each on 16 vCPUs (Intel Xeon).", "optB88-vdW single point on a slab, with a search for lower electronic states, 2 runs (54 to 56 atoms): 19 to 50 s each on 16 vCPUs (AMD EPYC, Intel Xeon).", "RPBE single point on a slab, with a search for lower electronic states, 2 runs (54 to 56 atoms): 16 to 23 s each on 16 vCPUs (AMD EPYC).", "rev-vdW-DF2 force constants of an adsorbate by finite differences in the DFT code (56 atoms): 279 s on 16 vCPUs (Intel Xeon)."]}